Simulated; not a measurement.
{"defect": "C in place of O", "place": "1.2 Å from the electrode's outer plane at interface 1", "stack": "amorphous HfO₂ between Pt(111) electrodes", "series": ["C in place of O, in a stack of amorphous HfO₂ between Pt(111) electrodes, by its depth", "Impurities in place of O at interface 1, in a stack of amorphous HfO₂ between Pt(111) electrodes, by the element", "C in place of O at the interface, for amorphous HfO₂ between electrodes, by the electrode"], "model": "The clean cell has 213 atoms and an area of 101 Å², with sides of 10.0 and 10.0 Å. It repeats the electrode and the oxide with no vacuum, so it's a shorted capacitor with two interfaces, whose outer planes of metal are 19.1 Å apart. The electrode is 5 atomic planes of fcc Pt(111). It has r²SCAN's lattice. The oxide has its exact formula, with no further oxygen for the electrode. So thin a glass lies partly in layers along the electrodes. The learned potential PET-MAD melted the oxide and cooled it over 19 ps to its bulk's density, with springs that kept the electrode whole and the layers from mixing. r²SCAN took the lowest of 3 such stacks, tried 28 local disturbances on it (none of the last round lowered it by over 0.06 eV), and relaxed its atoms and period. It is one model, and a real interface has many structures. A barrier comes from a straight line through the oxide's inner potentials, extended towards the metal, though in a glass they can bend. ", "method": "Plane-wave PAW DFT, with waves that fade out about a cutoff of 510 eV and end at 561, a shifted 2×2×1 k-mesh and 0.2 eV of Gaussian smearing, extrapolated to none. The meta-GGA r²SCAN relaxed all the atoms. The screened hybrid HSE06, the meta-GGA LAK and the GGA PBEsol are single points on its structures. Each functional's last run had a search for lower electronic states, and a free spin unless a note says otherwise. A hybrid gives the oxide the widest gap of these, and is the least suited to the metal. The learned potential PET-MAD relaxed 29 starts at this site. r²SCAN relaxed 3 of the resulting forms. Before r²SCAN's lowest form was chosen, another learned potential relaxed 64 distortions of the best so far, and r²SCAN relaxed 3 of the new forms that it gave. The lattice is the clean stack's. Every formation energy includes r²SCAN's step to a 4×4×1 mesh, which is −0.03 eV. The oxide's band edges are its bulk's in the same functional, lined up by the potential at its inner atoms. A glass's lie in the tails of its bands. The cell is neutral, so any charge on the defect comes from the electrodes, whose Fermi level sets it. Every value is for this cell's 9.9 × 10¹³ defects per cm², with no correction to a lone defect. Inside the oxide that density favours smaller charges, lowers a positive defect's levels and raises a negative one's. No value has vibrations or temperature.", "known_errors": "Against 10 measured barriers for electrons, in stacks with stoichiometric interfaces, HSE06 was 1.34 eV off on average (42% of their size), mostly too low. That failed our check, as it did no better between like cases than predicting no change. Against 8 measured barriers for electrons, in stacks with oxidised interfaces, HSE06 was 0.80 eV off on average (25% of their size), mostly too low. That failed our check, as it did no better between like cases than predicting no change. A defect's shift of the barrier had the measured sign in 9 of 9 cases in HSE06, as a median over sites, though 7 of those medians were under 0.1 eV. No formation energy or size of a shift was checked. Where this model's barriers differ from a real gate's, a defect inside the oxide can take another charge there, and its energy differs by about its charge times that. In r²SCAN, doubling the cell's area (at one k-point) lowered the formation energies of charged defects inside the oxide by 0.07 to 0.21 eV in HfO₂ (four cases, averaging 3.5% of their mean size) and by 0.4 to 0.5 eV in SiO₂ (three, 23%). It moved two in amorphous Al₂O₃ by −0.1 and +0.7 eV, the second of which had rebuilt the small cell's glass, and two at an interface by up to 0.06 eV. A harder search, from other random starts, agreed within 0.02 eV in 22 of 23 sampled cases, and lowered one O vacancy in a glass by 1.4 eV (23%). Both used only PET-MAD. Further starts from another learned potential lowered 5 of 50 cases by over 0.1 eV, by a median of 0.4 eV (19%) and up to 4.8, and the method says whether this case had those. No search annealed, so a lower form can still be missed, above all in a glass.", "notes": ["In r²SCAN O76 has left its site, 2.2 Å from the electrode's outer plane at interface 1, for a place 2.4 Å away and 2.4 Å from the electrode's outer plane at interface 1. So the values are of the defect together with that rearrangement.", "In r²SCAN the bonding also changed over 5 Å from the defect (15 bonds), which is particular to this model, and the bands' shifts include that dipole. Atoms there moved by up to 1.5 Å, so in another cell the energy could differ by half an eV or more.", "With a free spin HSE06 makes a false magnet of this electrode (0.46 μB on its average atom), so its values here have no spin.", "With a free spin LAK makes a false magnet of this electrode (0.43 μB on its average atom), so its values here have no spin."], "conventions": "A formation energy exchanges atoms with graphite and O₂ molecules. A solid element has its r²SCAN structure and no spin. Edges and peaks count from the Fermi level, and the near atoms' places from the defect, with z rising through the oxide from interface 1 to 2. The barrier runs from the Fermi level to the oxide's conduction edge. The bands' shift fades towards a far electrode because the two are shorted. The barrier's shift follows that of the bands back to the nearer interface, and a positive one raises the electrode's effective work function. A peak is one in the density of Kohn–Sham states on the oxide's atoms near the defect, between −5 and +2.8 eV, and isn't a charge transition level. An orbital of both spins that lay wholly on those atoms would count as two states.", "the_site_in_the_clean_stack_in_r²SCAN": [{"atom": "O115", "bonds_angstrom": ["Hf 2.00", "Hf 2.04", "Pt 2.08"], "bader_charge": -1.2}], "electron_barrier_of_the_clean_interface_eV": {"HSE06": 3.23, "LAK": 2.77, "r²SCAN": 2.7, "PBEsol": 2.36}, "agreement_of_the_functionals": {"formation_energy": "the same sign in all, with a spread of 0.41 eV, or 16% of its mean size", "shift_of_the_barrier": "the same sign in all, with a spread of 0.01 eV"}, "relaxed_structure": {"r²SCAN": {"bonds_angstrom": {"C214": {"O76": 1.27, "Pt74": 1.99, "Pt62": 2.0, "Pt63": 2.04}}, "new_bonds_between_host_atoms_angstrom": {"Pt66–Hf79": 3.13, "Pt67–Hf193": 3.26, "Pt70–Hf154": 3.16, "O76–Hf168": 2.42, "O78–Hf200": 2.34, "Hf80–O128": 2.69, "O86–Hf184": 2.45, "Hf95–O158": 2.28, "Hf100–O145": 2.65, "Hf151–O157": 2.47, "Hf160–O165": 2.81, "O162–Hf198": 2.57, "Hf164–O172": 2.48, "Hf179–O192": 2.28, "Hf195–O199": 2.22}, "broken_bonds_angstrom": {"Pt9–O162": 3.08, "Pt69–Hf79": 3.75, "Pt73–O86": 3.23, "Pt74–O76": 2.87, "O76–Hf143": 3.59, "O76–Hf193": 5.04, "O86–Hf180": 2.97, "O101–Hf200": 3.36, "Hf120–O156": 3.34, "Hf141–O157": 3.67, "O150–Hf184": 3.55, "Hf151–O172": 3.31, "O158–Hf195": 3.89, "O173–Hf179": 3.08}, "largest_move_of_a_host_atom_angstrom": {"within 5 Å": 2.32, "beyond": 1.48}, "near_atoms_angstrom": {"C214": [0.0, 0.0, 0.0], "O76": [-0.06, -0.36, 1.22], "Pt74": [-1.6, 0.66, -0.98], "Pt62": [0.59, -1.43, -1.27], "Pt63": [1.21, 1.27, -1.05], "Hf154": [-2.38, -0.64, 1.53], "Hf168": [1.63, -2.07, 1.44], "O127": [2.42, -0.16, 1.84], "O174": [0.81, 2.38, 1.78], "Pt73": [-2.27, -2.02, -1.1], "Pt66": [3.23, -0.75, -1.07], "O113": [-1.41, -2.06, 2.57], "Pt75": [-0.74, 3.33, -1.18], "O128": [-1.53, 0.53, 3.27], "Pt60": [-1.12, -0.92, -3.46], "O99": [0.1, -3.65, 1.01], "Pt46": [-0.36, 1.73, -3.44]}}}, "other_minima_without_the_electronic_search": {"r²SCAN": [{"eV_higher": 0.53, "bonded_to": "two O and one Pt"}, {"eV_higher": 0.57, "bonded_to": "three Pt and one O"}, {"eV_higher": 1.36, "bonded_to": "three Pt and one Hf"}]}, "electrons": {"HSE06": {"oxide_edges_nearest_the_defect_in_the_clean_stack_eV": {"valence": -2.33, "conduction": 3.23}, "those_edges_as_the_layer_of_defects_shifts_them_eV": {"valence": -2.26, "conduction": 3.29}, "peaks_that_it_adds_in_that_gap": "none found", "bader_electrons_gained_by_the_electrode": 1.42, "bader_charges": {"C214": 0.65, "O76": -1.29, "Pt74": -0.18, "Pt62": -0.12, "Pt63": 0.12}, "their_changes_from_the_clean_stack": {"O76": -0.05, "Pt74": -0.3, "Pt62": -0.26, "Pt63": 0.08}, "shift_of_the_oxide's_bands_eV_by_distance_from_that_interface": {"4 Å": 0.07, "7 Å": 0.11, "10 Å": 0.11, "12 Å": 0.05, "15 Å": 0.08}}, "LAK": {"oxide_edges_nearest_the_defect_in_the_clean_stack_eV": {"valence": -1.82, "conduction": 2.77}, "those_edges_as_the_layer_of_defects_shifts_them_eV": {"valence": -1.76, "conduction": 2.82}, "peaks_that_it_adds_in_that_gap": "none found", "bader_electrons_gained_by_the_electrode": 1.43, "bader_charges": {"C214": 0.61, "O76": -1.31, "Pt74": -0.16, "Pt62": -0.11, "Pt63": 0.15}, "their_changes_from_the_clean_stack": {"O76": -0.05, "Pt74": -0.29, "Pt62": -0.26, "Pt63": 0.11}, "shift_of_the_oxide's_bands_eV_by_distance_from_that_interface": {"4 Å": 0.05, "7 Å": 0.11, "10 Å": 0.1, "12 Å": 0.03, "15 Å": 0.07}}, "r²SCAN": {"oxide_edges_nearest_the_defect_in_the_clean_stack_eV": {"valence": -1.75, "conduction": 2.7}, "those_edges_as_the_layer_of_defects_shifts_them_eV": {"valence": -1.69, "conduction": 2.75}, "peaks_that_it_adds_in_that_gap": [{"eV": 2.63, "state": "empty", "states_on_the_near_atoms": 0.6, "mostly_on": ["Hf154", "C214"]}], "bader_electrons_gained_by_the_electrode": 1.37, "bader_charges": {"C214": 0.61, "O76": -1.27, "Pt74": -0.17, "Pt62": -0.12, "Pt63": 0.13}, "their_changes_from_the_clean_stack": {"O76": -0.05, "Pt74": -0.28, "Pt62": -0.24, "Pt63": 0.09}, "spin_on_the_near_atoms_muB": 0.0, "shift_of_the_oxide's_bands_eV_by_distance_from_that_interface": {"4 Å": 0.05, "7 Å": 0.11, "10 Å": 0.1, "12 Å": 0.04, "15 Å": 0.08}}, "PBEsol": {"oxide_edges_nearest_the_defect_in_the_clean_stack_eV": {"valence": -1.53, "conduction": 2.36}, "those_edges_as_the_layer_of_defects_shifts_them_eV": {"valence": -1.47, "conduction": 2.42}, "peaks_that_it_adds_in_that_gap": [{"eV": 2.24, "state": "empty", "states_on_the_near_atoms": 0.8, "mostly_on": ["Hf154", "C214"]}], "bader_electrons_gained_by_the_electrode": 1.28, "bader_charges": {"C214": 0.58, "O76": -1.21, "Pt74": -0.16, "Pt62": -0.11, "Pt63": 0.11}, "their_changes_from_the_clean_stack": {"O76": -0.04, "Pt74": -0.26, "Pt62": -0.23, "Pt63": 0.08}, "spin_on_the_near_atoms_muB": 0.0, "shift_of_the_oxide's_bands_eV_by_distance_from_that_interface": {"4 Å": 0.05, "7 Å": 0.11, "10 Å": 0.1, "12 Å": 0.05, "15 Å": 0.08}}}, "run_times": ["search of the defect's forms with the learned potential PET-MAD (213 atoms): 513 s on 16 vCPUs (AMD EPYC).", "relaxation with r²SCAN, 7 runs (213 atoms): 173 to 1,714 s each on 16 vCPUs (AMD EPYC, AMD EPYC 9755, Intel Xeon Platinum 8488C).", "single point with r²SCAN, 4 runs (213 atoms): 204 to 2,343 s each on 32 vCPUs (AMD EPYC, AMD EPYC 9755).", "relaxations with a learned potential, and not DFT (213 atoms): 7 s on one shared H100.", "relaxation with r²SCAN (213 atoms): 24 s on one H100.", "single point with HSE06, 2 runs (213 atoms): 77 to 437 s each on one H200.", "single point with HSE06 (213 atoms): 73 s on one H100.", "single point with LAK (213 atoms): 2,250 s on 32 vCPUs (AMD EPYC).", "single point with LAK, 2 runs (213 atoms): 518 to 1,123 s each on 16 vCPUs (AMD EPYC, Intel Xeon Platinum 8488C).", "single point with PBEsol, 2 runs (213 atoms): 351 to 530 s each on 32 vCPUs (AMD EPYC, Intel Xeon)."]}